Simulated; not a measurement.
{"formula": "Fe3Ni2Pt4", "space_group": "C2/m", "property": "relaxed structure and formation energy", "method": {"name": "r²SCAN", "program": "our DFT code", "known_error": "On magnetic metals in our tests, it missed measured formation enthalpies by 0.08 eV per atom and volumes by 2% on average. Its competing phases and elements may have used any of our builds. Put on one zero, their energies agreed within 0.13 meV per atom in nine of ten, but about one magnetic run in fifty ended in another state."}, "notes": ["A learned potential took the relaxation's first steps, and DFT finished it. No distortion of lower symmetry was looked for, except any that an order of spins or orbitals brings, so the crystal may be unstable against one.", "The values with spin–orbit coupling rest on a further run, with no atom moved and the spins started along c. All the others leave it out. In our tests on six compounds, our DFT code and VASP differed by 0.01 eV per atom on average in the coupling's effect on the formation energy.", "The hull is built from a list of measured and predicted phases of these elements, in the same method. Most of those were relaxed by a learned potential and then loosely by DFT, which in a few left the potential's cell as it was.", "In our tests the cohesive energies of 22 transition metals missed by 0.4 eV per atom on average, and a compound carries its elements' errors in proportion.", "The states at the Fermi level are averaged over about 0.1 eV.", "A label such as Fe1 counts that element's sites, in the structure's order.", "The formation energy is relative to ferromagnetic bcc Fe, ferromagnetic fcc Ni and fcc Pt.", "Our list of phases has no other structure of this formula, so none was compared.", "r²SCAN puts the magnetic metals Cr, Fe and Co too low in energy beside many of their compounds, so one that has been made can seem unstable, most of all where that element is among its competing phases. In our tests, the formation energies of CoSb, Co₂P, Zr₂Co, HfCo₂, FeGe, FeSi and Cr₃Si lay about 0.1 to 0.2 eV per atom above measured ones, but those of Pt's alloys with Cr or Fe (CrPt₃, FePt, FePt₃ and Fe₃Pt) lay about as far below.", "r²SCAN can give a metal moments that are too large, or that the real one lacks, and can choose the wrong order."], "values": {"formation_energy_eV_per_atom": -0.269, "energy_above_hull_meV_per_atom": 34, "cohesive_energy_eV_per_atom": 5.38, "band_gap_eV": 0.0, "states_at_fermi_level_per_eV_per_atom": 0.57, "unenhanced_sommerfeld_coefficient_mJ_per_K2_per_mol_of_atoms": 1.34, "density_g_per_cm3": 14.67, "volume_Å3_per_atom": 13.4, "magnetic_order": "ferromagnetic", "kind_of_order_is_decided_in_this_method": true, "net_moment_μB_per_formula_unit": 12.57, "formation_energy_with_spin_orbit_eV_per_atom": -0.258, "band_gap_with_spin_orbit_eV": 0.0, "states_at_fermi_level_with_spin_orbit_per_eV_per_atom": 0.6, "dimensions_of_bonding": 3, "is_polar": false, "nearest_neighbours_Å": {"Fe–Pt": 2.55, "Fe–Ni": 2.61}, "neighbours": {"Fe1": "8 Pt (2 at 2.63 and 6 at 2.65 Å) and 4 Ni at 2.77 Å [cuboctahedron]", "Fe2": "6 Pt at 2.55 to 2.70 Å, 3 Fe (1 at 2.61 and 2 at 2.72 Å) and 3 Ni (2 at 2.61 and 1 at 2.63 Å) [cuboctahedron]", "Ni": "5 Fe (2 at 2.61, 1 at 2.63 and 2 at 2.77 Å) and 7 Pt (2 at 2.61, 3 at 2.66 and 2 at 2.71 Å) [cuboctahedron]", "Pt1": "6 Fe at 2.55 to 2.70 Å, 3 Ni (2 at 2.61 and 1 at 2.66 Å) and 3 Pt (1 at 2.70 and 2 at 2.73 Å) [cuboctahedron]", "Pt2": "4 Fe (1 at 2.62 and 3 at 2.65 Å), 4 Ni (2 at 2.66 and 2 at 2.71 Å) and 4 Pt (2 at 2.70 and 2 at 2.73 Å) [cuboctahedron]"}, "shortest_distances_of_other_pairs_Å": {"Ni–Ni": 3.83}, "lowest_mixture_of_other_formulas": [{"formula": "FeNiPt2", "space_group": "P4/mmm", "share_of_atoms": 0.444, "formation_energy_eV_per_atom": -0.305, "structure_is_from": "the Materials Project"}, {"formula": "FePt", "space_group": "P4/mmm", "share_of_atoms": 0.333, "formation_energy_eV_per_atom": -0.341, "structure_is_from": "the Materials Project"}, {"formula": "FeNi2Pt", "space_group": "P4/mmm", "share_of_atoms": 0.222, "formation_energy_eV_per_atom": -0.242, "structure_is_from": "Alexandria"}], "energy_above_that_mixture_meV_per_atom": 34}, "structure": {"cell": {"a": 8.291, "b": 3.833, "c": 7.949, "beta": 107.3}, "sites": [["Fe", "2a", 0, 0, 0], ["Fe", "4i", 0.3357, 0, 0.4399], ["Ni", "4i", 0.3222, 0, 0.7665], ["Pt", "4i", 0.0137, 0, 0.3349], ["Pt", "4i", 0.3352, 0, 0.1108]], "relaxed_in": "r²SCAN", "before_relaxation": {"source": "a calculated one from the Alexandria database", "space_group": "C2/m", "cell": {"a": 8.333, "b": 3.833, "c": 8.006, "beta": 106.88}, "sites": [["Fe", "2a", 0, 0, 0], ["Fe", "4i", 0.3341, 0, 0.4418], ["Ni", "4i", 0.3261, 0, 0.7687], ["Pt", "4i", 0.0108, 0, 0.3351], ["Pt", "4i", 0.3346, 0, 0.111]]}}, "run_times": {"relaxation_and_ground_state": ["The learned potential PET-OMat, first guess at the structure, which DFT may not use (9 atoms): 8 s on 4 vCPUs (Intel Xeon).", "Our DFT code, r²SCAN single point, 2 runs (9 atoms): 12 s (72 k-points, spin-polarised) and 12 s (288 k-points, light settings) on 4 vCPUs (AMD EPYC).", "Our DFT code, r²SCAN single point, 21 runs (spin-polarised): from 9 s (9 atoms, 288 k-points, light settings) to 70 s (36 atoms, 128 k-points, light settings) on 16 vCPUs (AMD EPYC), summing to 6.7 min.", "Our DFT code, r²SCAN relaxation, 4 runs (spin-polarised): from 20 s (9 atoms, 320 k-points, 6 steps) to 49 s (18 atoms, 192 k-points, 6 steps) on 16 vCPUs (AMD EPYC), summing to 2.2 min.", "Our DFT code, r²SCAN single point with band energies, 2 runs (9 atoms, 768 k-points, bands at 273 k-points, spin-polarised): 34 to 36 s each on 16 vCPUs (AMD EPYC).", "Our DFT code, r²SCAN single point with density of states (9 atoms, 192 k-points, 1,536-point k-mesh for the density of states, spin-polarised): 20 s on 16 vCPUs (AMD EPYC).", "Our DFT code, r²SCAN+SOC single point with density of states (9 atoms, 192 k-points, 1,536-point k-mesh for the density of states): 83 s on 16 vCPUs (AMD EPYC).", "Together these used 3.2 vCPU-hours."]}}